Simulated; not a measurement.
{"formula": "CrFeAl", "space_group": "I4mm", "property": "plasma frequency and Fermi velocity", "method": {"name": "r²SCAN", "program": "The DFT code and BoltzTraP2 26.3.1", "known_error": "In our tests on 28 metals, its plasma frequencies missed the measured ones by 13% in the median and were mostly too high, most of all in the magnets Fe and FeSn, at 1.7 and 2.6 times the measured."}, "notes": ["BoltzTraP2 interpolated the bands from 434 irreducible k-points. The sums over the Fermi surface are at 300 K, without spin–orbit coupling, averaged over magnetic domains. The plasma frequency is Drude's, unscreened. All electrons are taken to have one mean free path λ, which isn't calculated. Correlations that make electrons heavier are left out.", "These are the figures of the magnetic order that is given, and can change much with that order.", "The remaining notes are on the crystal's structure and ground state.", "r²SCAN puts the magnetic metals Cr, Fe and Co too low in energy beside many of their compounds, so one that has been made can seem unstable, most of all where that element is among its competing phases.", "r²SCAN can give a metal moments that are too large, or that the real one lacks, and can choose the wrong order."], "caution": "The crystal's structure or ground state is in some doubt; see the notes after the results.", "structure": {"cell": {"a": 2.891, "c": 9.066}, "sites": [["Cr", "2a", 0, 0, 0], ["Fe", "2a", 0, 0, 0.3431], ["Al", "2a", 0, 0, 0.6851]], "relaxed_in": "r²SCAN", "starting_structure": "a calculated one from the Alexandria database"}, "values": {"plasma_frequency_eV": 3.24, "rms_fermi_velocity_1e5_m_per_s": 2.74, "resistivity_times_mean_free_path_1e-16_ohm_m2": 13.7, "lowest_plasma_frequency_eV": 2.67, "highest_plasma_frequency_eV": 3.49, "resistivity_times_mean_free_path_along_best_axis_1e-16_ohm_m2": 11.5, "resistivity_times_mean_free_path_along_worst_axis_1e-16_ohm_m2": 22.5}, "ground_state": {"method": "r²SCAN", "program": "dft", "energy_above_hull_meV_per_atom": 185, "magnetic_order": "antiferromagnetic"}, "notes_on_the_results": {"notes": ["The plasma frequency is 3.49 eV in the ab plane and 2.67 along c, with a root mean square of 3.24. On their own k-mesh, these sums have 0.67 states per eV and atom at the Fermi level.", "The resistivity times λ is 11.5 × 10⁻¹⁶ Ω m² in the ab plane and 22.5 along c, with a harmonic mean of 13.7.", "The remaining notes are on the crystal's structure and ground state.", "In its magnetic order, a distortion strains the crystal by up to 0.3%, which is averaged out in the structure that is given."]}, "run_times": {"this_property": ["r²SCAN single point with band energies, 3 runs (6 atoms, 3,200 k-points, spin-polarised): from 22 s (bands at 168 k-points) to 35 s (bands at 434 k-points) on 16 vCPUs (AMD EPYC), summing to 86 s.", "BoltzTraP2, band interpolation and Boltzmann transport, 2 runs (6 atoms): 4 s (8 bands, 168 irreducible k-points) and 5 s (10 bands, 434 irreducible k-points) on 4 vCPUs (AMD EPYC).", "Together these used 24 vCPU-minutes."]}}